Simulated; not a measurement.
{"property": "adsorption energy", "adsorbate": "Ru(acac)3", "adsorbate_name": "tris(acetylacetonato)ruthenium", "adsorbate_formula": "C15H21O6Ru", "surface": "bare Mo(110)", "series": ["Adsorption of compounds of Ru on bare Mo(110), changing the ligands", "Adsorption of Ru(acac)3 on the close-packed faces of bare metals, changing the metal", "Adsorption of Ru(acac)3 on the metals, nitrides and oxides that meet in selective deposition, changing the surface"], "definition": "The energy of the slab with one adsorbate, less those of the relaxed clean slab and the free adsorbate, so that a negative one means binding. It has no zero-point, thermal or spin–orbit term.", "method": "Plane-wave PAW DFT, with a dipole correction and Gaussian smearing of 0.2 eV, extrapolated to none. r²SCAN+rVV10 relaxed the slabs at a cutoff of 570 eV with a shifted 2×2 mesh, and their energies are single points with a shifted 3×3 mesh. rev-vdW-DF2 and vdW-DF2 each relaxed the lowest structure and its references again, with no search of its own (so a looser form may be lower in it) and with the slab scaled to its own lattice, at 510 eV (570 for vdW-DF2). The free adsorbate is in a box, at Γ with 0.01 eV of smearing, relaxed from a conformer that the learned potential OrbMol chose. The DFT code's cutoffs are the middle of a smooth edge, and its single points have its search for lower electronic states. The slab's runs have no spin, and that with the adsorbate was tested for a magnetic state.", "slab": "The slab was cut from the bulk crystal, with 4 atomic layers. The lowest 2 are held at the bulk's places. Its pattern was then repeated in a wider cell. Its cell has 88 Mo, and one adsorbate on one side, which is 0.65 per nm².", "search": "The learned potential PET-MAD with D3 and another learned potential proposed poses from 240 starts and 64 further moves. DFT took a few steps in 11 trials, and went on to relax 3. The search was for the whole molecule, and didn't look for its reactions, whose products may lie much lower. One of DFT's starts was a structure from a separate study on the same slab. Whichever whole structure was lowest was relaxed further, with a tolerance of 0.005 eV/Å. Starts were put in contact, so a barrier may lie between the gas and a structure here.", "known_errors": "Against 16 measured energies of NH₃ and small organic molecules on Cu, Ag, Au and Pt, r²SCAN+rVV10 failed our check. It missed them by 0.22 eV on average (31% of their mean), always binding too strongly, and changes between like cases by 0.22 eV (42%). The other methods' errors in the energies were 11% in rev-vdW-DF2, 34% in vdW-DF2 and 55% in RPBE (4 cases). None of those adsorbates had Ru. Against the RPA on its own structures, on Cu, Ru, Mo and TiN, r²SCAN+rVV10 bound molecules more strongly by 0.42 eV on average (44%, in 38 cases), and atoms and radicals by 0.45 eV (12%, in 17). rev-vdW-DF2 did so by 21% and 13%. In 70 random cases, two searches that were at least as thorough as this one differed by over 0.05 eV in five (by up to 1.2 eV, or about 50%), and in a sixth only one of them found a minimum with the molecule whole. So a lower structure is missed in a few per cent or more. In 25 cases, 1.3 to 2 times the area moved the energy by 0.02 eV on average (1%), and 0.19 at most. On ten metallic faces two more held layers moved CO's and O's energies by 0.06 eV on average (2%), and by 0.13 at most.", "doubts": ["Some of these results are doubtful; see the notes after them."], "adsorption_energy_eV": {"r²SCAN+rVV10": -7.79, "rev-vdW-DF2": -7.07, "vdW-DF2": -4.14}, "agreement": "The 3 functionals agree on the sign. They span 3.65 eV, or 47% of r²SCAN+rVV10's value.", "in_r²SCAN+rVV10": {"geometry": {"about": "A bond here is a distance within 0.4 Å of the sum of two covalent radii, or 0.3 Å with H.", "binding": "Its Ru is bonded to 2 Mo of the surface; 5 of its O are each bonded to 1 Mo of the surface; 6 of its C are each bonded to 1 Mo of the surface; 2 of its H are each bonded to 1 Mo of the surface; 2 of its C are each bonded to 2 Mo of the surface. Within the adsorbate 1 Ru–O bond opened.", "bonds_to_the_surface": {"adsorbate Ru (which had bonds to 6 O) to surface Mo": {"ang": [2.64, 2.68], "bond_index_ICOBI": [0.41, 0.37]}, "adsorbate O (which had bonds to 1 C and 1 Ru) to surface Mo": {"ang": [2.01, 2.06, 2.08, 2.1, 2.18], "bond_index_ICOBI": [0.55, 0.43, 0.41, 0.38, 0.3]}, "adsorbate C (which had bonds to 2 C and 1 H) to surface Mo": {"ang": [2.27, 2.27], "bond_index_ICOBI": [0.37, 0.37]}, "adsorbate C (which had bonds to 2 C and 1 O) to surface Mo": {"ang": [2.46, 2.48, 2.52, 2.53, 2.62, 2.65], "bond_index_ICOBI": [0.23, 0.25, 0.19, 0.23, 0.17, 0.15]}, "adsorbate H (which had bonds to 1 C) to surface Mo": {"ang": [2.02, 2.06], "bond_index_ICOBI": [0.1, 0.08]}, "adsorbate C (which had bonds to 1 C and 3 H) to surface Mo": {"ang": [2.57, 2.61], "bond_index_ICOBI": [0.11, 0.09]}}, "height_of_its_lowest_C_over_the_outermost_Mo_ang": 2.03, "its_most_changed_bonds_free_and_adsorbed_ang": {"Ru–O": [[2.013, 4.25], [1.994, 2.087], [1.995, 2.075], [1.995, 2.068]], "C–O": [[1.268, 1.403], [1.281, 1.382], [1.282, 1.38], [1.268, 1.347]], "C–H": [[1.092, 1.158], [1.091, 1.141], [1.091, 1.123], [1.092, 1.121]]}, "largest_move_in_the_slab_but_for_H_ang": {"Mo": 0.14}, "shortest_distance_to_its_periodic_images_ang": 2.22}, "parts_of_the_energy_eV": {"straining_the_slab": 0.54, "straining_the_adsorbate": 6.01, "between_its_periodic_images_without_the_slab": -0.02, "joining_the_two_in_those_shapes": -14.32}, "rVV10's_term_within_the_whole_eV": -1.99, "bader_charges_e": {"net_on_the_adsorbate's_atoms": -3.03, "at_its_closest_bonds_before_and_after": {"adsorbate Ru (which had bonds to 6 O)": [1.73, 0.91], "adsorbate C (which had bonds to 2 C and 1 H)": [-0.05, -0.17], "adsorbate O (which had bonds to 1 C and 1 Ru)": [-1.15, -1.15], "adsorbate H (which had bonds to 1 C)": [0.03, -0.05]}}, "dipole_of_the_free_adsorbate_debye": 0.64, "work_function_clean_and_covered_eV": [4.75, 3.11], "d_band_centre_of_the_clean_site_from_the_fermi_level_eV": {"Mo": -0.2}, "moments_muB": {"free_adsorbate": 1.0, "clean_slab": 0.0, "slab_with_the_adsorbate": 0.0, "of_which_on_the_adsorbate_by_hirshfeld": 0.0}, "other_relaxed_structures": [{"binding": "Its Ru is bonded to 2 Mo of the surface; 4 of its C are each bonded to 1 Mo of the surface; 3 of its O are each bonded to 1 Mo of the surface; 1 of its O is bonded to 3 Mo of the surface; 1 of its O is bonded to 2 Mo of the surface; 2 of its C are each bonded to 2 Mo of the surface. Within the adsorbate 1 Ru–O bond opened.", "closest_bonds": ["adsorbate Ru (which had bonds to 6 O) to surface Mo, 2.64 Å", "adsorbate Ru (which had bonds to 6 O) to surface Mo, 2.70 Å"], "energy_from_the_same_zero_eV": -6.61}, {"binding": "It is split into C10H14O4Ru (bonded to the surface's Mo) and C5H7O2 (bonded to the surface's Mo). Within the adsorbate 2 Ru–O bonds opened.", "moment_muB": 1.0, "energy_from_the_same_zero_eV": -7.21}], "structure": {"about": "In Å, from the slab's nearest atom, with z along the outward normal.", "cell_ang": [[12.963, 0.0, 0.0], [-6.1, 11.862, 0.0], [0.0, 0.0, 31.0]], "adsorbate": ["Ru -4.05 0.47 2.00", "C -3.55 0.46 6.32", "C -3.31 0.77 4.87", "O -4.19 0.31 4.07", "C -2.17 1.52 4.51", "C -1.79 1.99 3.26", "C -0.54 2.77 3.10", "O -2.48 1.82 2.17", "H -3.58 -0.63 6.45", "H -4.53 0.84 6.61", "H -2.79 0.88 6.97", "H -1.51 1.79 5.33", "H -0.75 3.74 2.63", "H 0.13 2.21 2.43", "H -0.03 2.93 4.05", "C -3.16 -3.09 2.52", "C -2.13 -2.17 1.97", "O -2.43 -0.82 1.99", "C -0.73 -2.47 2.23", "C 0.34 -1.54 2.08", "C 1.68 -1.93 2.62", "O 0.15 -0.21 2.00", "H -2.72 -3.88 3.12", "H -3.89 -2.51 3.10", "H -3.85 -3.67 1.79", "H -0.51 -3.41 2.71", "H 1.87 -1.37 3.54", "H 2.52 -1.57 1.96", "H 1.79 -3.00 2.80", "C -7.19 3.31 2.65", "C -6.65 2.04 2.05", "O -5.27 2.09 1.99", "C -7.37 0.83 2.26", "C -6.94 -0.52 1.95", "C -7.80 -1.61 2.55", "O -5.59 -0.89 2.02", "H -6.65 3.52 3.58", "H -8.26 3.24 2.85", "H -7.00 4.22 2.04", "H -8.31 0.92 2.80", "H -8.61 -1.20 3.15", "H -8.29 -2.36 1.85", "H -7.16 -2.25 3.16"], "nearest_atoms_of_the_slab": ["Mo 0.00 0.00 0.00", "Mo -3.11 -3.24 -0.04", "Mo -8.03 -1.61 -0.05", "Mo -2.66 -0.58 -0.05", "Mo -5.35 -1.04 -0.04", "Mo -5.07 1.76 -0.07", "Mo 2.23 -2.16 -0.09", "Mo -2.35 2.15 0.02", "Mo -7.35 3.80 -0.10", "Mo -7.70 1.10 0.04", "Mo -0.44 -2.72 -0.01", "Mo 0.31 2.73 -0.12", "Mo -5.79 -3.79 -0.15", "Mo -8.44 -4.33 -0.12", "Mo -3.52 -5.94 -0.13", "Mo 2.62 0.59 -0.13", "Mo -6.91 6.47 -0.12", "Mo -4.62 4.37 -0.11", "Mo -1.98 4.86 -0.12", "Mo -10.01 3.24 -0.12", "Mo 1.85 -4.86 -0.13", "Mo 0.68 5.40 -0.10"]}}, "as_the_other_functionals_relaxed_it": {"rev-vdW-DF2": {"lattice_longer_by_percent": 0.1, "binding": "Its Ru is bonded to 2 Mo of the surface; 5 of its O are each bonded to 1 Mo of the surface; 7 of its C are each bonded to 1 Mo of the surface; 2 of its H are each bonded to 1 Mo of the surface; 1 of its C is bonded to 2 Mo of the surface. Within the adsorbate 1 Ru–O bond opened.", "bond_from_its_Ru_to_Mo_ang": 2.65}, "vdW-DF2": {"lattice_longer_by_percent": 2.7, "binding": "Its Ru is bonded to 2 Mo of the surface; 5 of its O are each bonded to 1 Mo of the surface; 4 of its C are each bonded to 1 Mo of the surface; 1 of its C is bonded to 2 Mo of the surface. Within the adsorbate 1 Ru–O bond opened.", "bond_from_its_Ru_to_Mo_ang": 2.76}}, "orbital_levels_from_the_vacuum_eV": {"about": "An empty level within 1.2 eV of the vacuum is left out.", "r²SCAN+rVV10": {"free_adsorbate": {"highest_filled": -4.09, "lowest_empty": -3.24}}}, "notes_on_the_results": {"doubts": ["It counts as whole, but has 1 Ru–O bond stretched by over 18%, and so has gone part of the way to a reaction."]}, "runs_below": "They are those on the slab with its adsorbate, and any that ran out of memory. The references' had like inputs, and are left out with their warnings. The first steps were stopped after six on purpose, which the DFT code can call a failure.", "run_times": ["relaxations with a learned potential, and not DFT (131 atoms): 59 s on one shared H100.", "search for poses with the learned potential PET-MAD-S 1.6.0 and D3 (131 atoms): 2,673 s on 16 vCPUs (AMD EPYC).", "r²SCAN+rVV10 first steps from several poses in the DFT code, 3 runs (131 atoms): 1,183 to 4,947 s each on 16 vCPUs (AMD EPYC, Intel Xeon).", "r²SCAN+rVV10 relaxation, 3 runs (131 atoms): 1,693 to 3,524 s each on 16 vCPUs (AMD EPYC, AMD EPYC 9755).", "run in the DFT code that needed more memory: 2,228 s on 16 vCPUs (AMD EPYC 9755).", "r²SCAN+rVV10 relaxation (131 atoms): 831 s on 32 vCPUs (AMD EPYC 9755).", "r²SCAN+rVV10 single point, 2 runs (131 atoms): 698 to 2,539 s each on 32 vCPUs (AMD EPYC, AMD EPYC 9755).", "r²SCAN+rVV10 single point (131 atoms): 1,098 s on 16 vCPUs (AMD EPYC 9755).", "run in the DFT code that needed more memory, 2 runs: 232 to 312 s each on 8 vCPUs (AMD EPYC 9755).", "rev-vdW-DF2 relaxation (131 atoms): 1,787 s on 8 vCPUs (AMD EPYC 9755).", "rev-vdW-DF2 single point (131 atoms): 304 s on 16 vCPUs (AMD EPYC 9755).", "vdW-DF2 relaxation (131 atoms): 2,834 s on 16 vCPUs (AMD EPYC 9755).", "vdW-DF2 single point (131 atoms): 413 s on 16 vCPUs (AMD EPYC 9755)."]}